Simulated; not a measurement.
{"formula": "PuICl", "space_group": "P3m1", "property": "electric field gradients and quadrupole couplings", "method": {"name": "r²SCAN+rVV10", "program": "dft", "known_error": "In our tests on 74 crystals, none a known magnet or with a U, 83 quadrupole couplings lay typically 10% from the measured ones, but small ones can be far off, and in four salts with nearly degenerate d orbitals Fe's Mössbauer splittings were mostly 1.6 to 3 times too large."}, "notes": ["The gradients are for atoms at rest. Vzz is the tensor's principal value of largest size. A coupling is the size of eQVzz/h, for the isotope's tabulated quadrupole moment Q (Stone, IAEA, INDC(NDS)-0833, 2021).", "Spin–orbit coupling is left out, which can move the gradients at and beside Pu and I. In our tests it moved some heavy elements' by next to nothing, and Bi's in Bi₂Se₃ by over half.", "The gradients are those of the magnetic state, whose order, uneven filling of the orbitals or slight distortion can give a site a gradient or an asymmetry that the structure's symmetry forbids. Where it makes a site's atoms differ, the largest is given. An NQR line leaves out the hyperfine field of that order, which would split it.", "The remaining notes are on the crystal's structure and ground state.", "A partly filled 5f shell has several states in r²SCAN, and a calculation can end in one that is up to 0.1 eV per atom above the lowest, with another gap and another ranking of the magnetic orders. In our tests, r²SCAN's volumes for metals with moments on plutonium ran from 6% too small to 10% too large. In our tests, r²SCAN put plutonium's dihalides, Pu₂Cl₅ and Pu₂Br₅ 50 to 150 meV per atom below mixtures of the metal and the trihalide. That is doubtful, since a study of the phase diagram of Pu and PuCl₃ found no lower chloride (Los Alamos report LADC-5728).", "The ground state's moments on plutonium are the spins alone, without the orbital moments that spin–orbit coupling brings. The real moments on plutonium, and their order, may be quite different, and in many such metals they vanish.", "DFT can miss strong correlation in the 5f bands of plutonium, so the real states at the Fermi level may be quite different.", "Without a U, r²SCAN+rVV10 can turn an insulating oxide or halide with moments into a metal.", "r²SCAN+rVV10 can give a metal moments that are too large, or that the real one lacks, and can choose the wrong order."], "caution": "Some of these results are doubtful; see the notes after them.", "values": {"sites": {"Pu": {"Vzz_1e21_V_per_m2": null}, "I": {"Vzz_1e21_V_per_m2": 5.31, "asymmetry": 0.0, "isotope": "127I", "quadrupole_coupling_size_MHz": 88.3, "highest_NQR_line_MHz": 26.5}, "Cl": {"Vzz_1e21_V_per_m2": -0.65, "asymmetry": 0.0, "Vzz_axis": "along c", "isotope": "35Cl", "quadrupole_coupling_size_MHz": 1.29, "highest_NQR_line_MHz": 0.647}}}, "structure": {"cell": {"a": 4.114, "c": 6.712}, "sites": [["Pu", "1a", 0, 0, 0], ["I", "1b", "1/3", "2/3", 0.3081], ["Cl", "1c", "2/3", "1/3", 0.7699]], "relaxed_in": "r²SCAN+rVV10", "starting_structure": "a calculated one from the Alexandria database"}, "ground_state": {"method": "r²SCAN+rVV10", "program": "dft", "energy_above_hull_meV_per_atom": 86, "magnetic_order": "ferromagnetic", "kind_of_order_is_decided_in_this_method": false}, "notes_on_the_results": {"notes": ["In 10²¹ V/m², Vzz comes out as −12.9 (asymmetry 0.00) at Pu. That isn't given as a value, since the f shell may be partly filled, and this calculation can't be relied on for which of its orbitals are filled.", "By Löwdin's projections, Cl's p orbital along the axis of Vzz holds 1.79 electrons, and the two across it 1.76 each on average. These counts move charge from anions to cations, so they compare only between sites with like neighbours, and to about 0.03 electron. In our tests an imbalance of under 0.2 electron followed the gradient poorly.", "At I, a coarser mesh of k-points may change the gradient by up to a quarter, or by 0.04 × 10²¹ V/m² where it is small.", "The remaining notes are on the crystal's structure and ground state.", "The magnetic order is undecided, since the lowest states are too close to rank with confidence."]}, "run_times": {"this_property": ["r²SCAN+rVV10 single point with electric field gradients, 2 runs (3 atoms, spin-polarised): 77 s (4,356 k-points) and 3.6 min (12,348 k-points) on 16 vCPUs (Intel Xeon).", "r²SCAN+rVV10 single point (3 atoms, 2,560 k-points, spin-polarised): 60 s on 16 vCPUs (Intel Xeon).", "Together these used 94 vCPU-minutes."]}}